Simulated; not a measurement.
{"material": "Hf0.5Zr0.5O2 with Ca on 3.12% of the cation sites and compensating vacancies on 1.56% of the O sites, as a (111) film at -3% biaxial strain", "series": ["Hf0.5Zr0.5O2 with 1 X on cation sites and 1 anion vacancy, in a cell of 32 formula units, as a (111) film at -3% strain: the element X changes", "Hf0.5Zr0.5O2 with 1 Ca on cation sites and 1 anion vacancy, in a cell of 32 formula units, as a (111) film: the strain changes", "Fluorite oxides with 1 Ca on cation sites and 1 anion vacancy, in a cell of 32 formula units, as a (111) film at -3% strain: the host changes"], "method": "Plane-wave PAW DFT in our DFT code, with static nuclei, in a neutral periodic cell of 32 formula units, Zr16Hf15CaO63. Structures were searched with the learned potential PET-MAD, which also proposed the steps, and relaxed on r²SCAN+rVV10's forces at the k-point (¼, ¼, ¼). Values in r²SCAN, PBEsol and LDA are each relaxed again in that functional, on its own lattice, and HSE06's are single points on the r²SCAN+rVV10 structures. Energies, gaps and charges are taken on four k-points that include Γ, after a search for lower electronic states, which also tries spin in the main method, and in the others if the gap is narrow. A gap is between the last filled and the first empty level there, a defect's included. The smooth cutoff is centred at 570 eV, or 510 eV in HSE06. The film is a bulk cell with no surfaces, whose plane is held at this strain from the same composition's stress-free polar phase (positive is tensile). It can stretch and shear out of that plane. The polar phase's long axis is a, its polar and spacer layers alternate along b, and its polar axis is c. Space groups are those of the pure oxides. Each phase was tested for a plateau by relaxing its atoms further, towards 0.001 eV/Å, and then its cell if they moved, and any fall of over 0.5 meV per formula unit was kept. The cations are in one fixed quasi-random arrangement. Coordinations are Hoppe's effective ones, with their weighted bond lengths. PET-MAD tried each compensating vacancy or guest anion on each site in turn, separately in each stress-free phase. The search for the tetragonal phase leans against forms in which Hf and Zr lose their eighth bond, and of two searches for a sevenfold phase, one that keeps it whole is preferred to one that half collapses. Each rival phase is clamped to the same plane, in the lowest of the orientations that fit it best. The polar phase has the film's named orientation, and is listed again in its own lowest one, which is the fair match for its rivals. Lattices are in the first one's axes. The orientations that are tried follow the pure phase's shape and symmetry, so with dopants or vacancies an untried one can lie lower. The other methods keep the main one's orientations, which needn't be their lowest, as the functionals differ in how far they favour a denser one. A phase that wasn't found may last in an orientation that fits less well. Two cells' levels are lined up by the mean electrostatic potential at their O atoms. There is no vibrational, surface or interface energy.", "known_errors": ["The checks against measurements give mean differences, for r²SCAN+rVV10 unless another method is named. Our marks were set beforehand. A value's is in brackets, and changes between compositions or stresses have to be within 50% of their size, with 80% going the right way.", "The polar phase's lattice constants, against measured ones of HfO2 with Ce, Y or Zr and of ZrO2: 0.6% off on 16 values (mark 1%). This met our marks.", "The HSE06 gap, against a film of Hf0.5Zr0.5O2: 6% too high on 1 value (mark 10%). This met our marks.", "The tetragonal phase's energy over the monoclinic's at 0 K, against the heats of that change in hot HfO2 and ZrO2: 28% too high on 2 values (mark 30%); the change is 98% off. This missed our marks.", "Whether the dopants with which one lab found a high remanent polarisation (Y, La, Sr, Ba, Nd, Sm and Er) favour polar over monoclinic HfO2, at 6.25%, more than those with a low one (Al, Ga, In, Mg, Co and Ni): 42 of 42 pairs go the right way. This met our marks. The order within either group wasn't tested.", "Which way HfO2's phases move with more Y, Sr, Ba, Mg or Ce, against experiment: 5 of 6 go the right way. This met our marks. The wrong one is Mg's.", "Other dopants weren't checked, nor the effects of vacancies or strain.", "VASP's r²SCAN+rVV10 differs by 6% on 23 energies (of 36 meV per formula unit on average).", "In undoped crystals, on 33 energies (of 47 meV per formula unit on average), the differences from the RPA are 6% for r²SCAN+rVV10, 33% for r²SCAN, 13% for PBEsol, 35% for LDA and 50% for HSE06.", "A doped cell's stress-free phases are searched twice, the second time harder. So a lower form may remain.", "Another quasi-random arrangement of the dopants changed 84 energies between phases by 24% on average, and 28 meV per formula unit at most."], "doubts": ["Some of these results are doubtful; see the notes after them."], "energy_over_the_polar_phase_meV_per_formula_unit": {"antipolar orthorhombic (Pbca)": {"r²SCAN+rVV10": -25.7, "r²SCAN": -22.0, "PBEsol": -21.6, "LDA": -23.3, "HSE06": -19.4, "methods_agree_on_the_sign": "yes"}, "tetragonal (P4₂/nmc)": {"methods_agree_on_the_sign": "yes"}, "best-oriented polar": {"r²SCAN+rVV10": -0.3, "r²SCAN": -0.4, "PBEsol": -0.4, "LDA": -0.4, "HSE06": -0.5, "methods_agree_on_the_sign": "too close to tell"}}, "lowest_of_these": {"r²SCAN+rVV10": "antipolar or tetragonal (within 2 meV)", "r²SCAN": "tetragonal", "PBEsol": "tetragonal", "LDA": "tetragonal", "HSE06": "tetragonal", "note": "In r²SCAN+rVV10 a cell that isn't counted as its phase lies lower still: the monoclinic start's end."}, "changes": {"from": "Hf0.5Zr0.5O2 with Ca on 3.12% of the cation sites and compensating vacancies on 1.56% of the O sites, as a (111) film at 0% biaxial strain", "the antipolar orthorhombic (Pbca) phase's energy over that of the polar phase in the film's named orientation, in meV per formula unit": {"r²SCAN+rVV10": -12.0, "r²SCAN": -11.4, "PBEsol": -10.5, "LDA": -10.7, "HSE06": -10.7, "methods_agree_on_the_sign": "yes"}, "the tetragonal (P4₂/nmc) phase's energy over that of the polar phase in the film's named orientation, in meV per formula unit": {"r²SCAN": -70.6, "HSE06": -79.3, "methods_agree_on_the_sign": "yes"}, "the best-oriented polar phase's energy over that of the polar phase in the film's named orientation, in meV per formula unit": {"r²SCAN+rVV10": -0.3, "r²SCAN": -0.4, "PBEsol": -0.4, "LDA": -0.4, "HSE06": -0.5, "methods_agree_on_the_sign": "too close to tell"}, "the polar phase's gap, in eV": {"r²SCAN+rVV10": 0.1, "r²SCAN": 0.09, "PBEsol": 0.08, "LDA": 0.09, "HSE06": 0.1, "methods_agree_on_the_sign": "yes"}, "the polar phase's last filled and first empty levels, in eV": {"HSE06": [0.02, 0.13]}}, "phases": {"polar orthorhombic (Pca2₁)": {"search": "PET-MAD relaxed 17 starts, of which 17 kept this phase, and r²SCAN+rVV10 refined 1.", "r²SCAN+rVV10": {"a_b_c_A": [5.185, 4.999, 5.04], "angles_deg": [87.6, 87.8, 87.8], "volume_per_cation_site_A3": 32.58, "by_element": {"Ca": {"coordination": 6.1, "bond_A": 2.277, "bader_charge_e": 1.57}, "Hf": {"coordination": 6.7, "bond_A": 2.106, "bader_charge_e": 2.72}, "Zr": {"coordination": 6.7, "bond_A": 2.122, "bader_charge_e": 2.68}, "O": {"coordination": 3.4, "bond_A": 2.116, "bader_charge_e": -1.35}}, "mean_anion_shifts_from_fluorite_A": {"tetragonal_along_a": 0.335, "polar_along_c": 0.284, "antipolar_along_c": 0.278}, "mean_stress_in_the_plane_GPa": -12.6, "rms_shift_from_the_pure_phase_A": 0.11}, "r²SCAN": {"a_b_c_A": [5.199, 5.012, 5.057], "angles_deg": [87.5, 87.8, 87.8]}, "PBEsol": {"a_b_c_A": [5.176, 4.996, 5.036], "angles_deg": [87.5, 87.8, 87.8]}, "LDA": {"a_b_c_A": [5.131, 4.959, 4.995], "angles_deg": [87.5, 87.8, 87.8]}, "gap_eV": {"r²SCAN+rVV10": 4.06, "r²SCAN": 4.12, "PBEsol": 3.64, "LDA": 3.62, "HSE06": 5.21}, "lowest_sites_found": [{"what": "anion vacancy", "bonded_sites": ["Ca", "Hf", "Zr"], "nearest_dopant_A": 2.1}]}, "monoclinic (P2₁/c)": {"search": "PET-MAD relaxed 2 starts, of which 0 kept this phase, and r²SCAN+rVV10 refined 1.", "not_found": "In r²SCAN+rVV10 it relaxed to a structure nearer to the tetragonal phase. It ended 0.36 Å rms from the pure tetragonal phase, with 1 atom over 0.7 Å from its sites, and 42% of the way to the monoclinic phase. That end lies at -49.8 meV per formula unit from the polar phase."}, "antipolar orthorhombic (Pbca)": {"search": "PET-MAD relaxed 20 starts, of which 20 kept this phase, and r²SCAN+rVV10 refined 2.", "r²SCAN+rVV10": {"a_b_c_A": [5.187, 4.971, 5.04], "angles_deg": [87.9, 87.8, 88.1], "volume_per_cation_site_A3": 32.43, "by_element": {"Ca": {"coordination": 5.8, "bond_A": 2.273, "bader_charge_e": 1.57}, "Hf": {"coordination": 6.7, "bond_A": 2.107, "bader_charge_e": 2.72}, "Zr": {"coordination": 6.7, "bond_A": 2.127, "bader_charge_e": 2.68}, "O": {"coordination": 3.4, "bond_A": 2.118, "bader_charge_e": -1.35}}, "mean_stress_in_the_plane_GPa": -11.8}, "r²SCAN": {"a_b_c_A": [5.199, 4.985, 5.055], "angles_deg": [87.8, 87.8, 88.1]}, "PBEsol": {"a_b_c_A": [5.181, 4.966, 5.035], "angles_deg": [87.9, 87.7, 88.1]}, "LDA": {"a_b_c_A": [5.138, 4.928, 4.993], "angles_deg": [87.9, 87.7, 88.1]}, "gap_eV": {"r²SCAN+rVV10": 4.34, "r²SCAN": 4.4, "PBEsol": 3.87, "LDA": 3.82, "HSE06": 5.49}, "last_filled_and_first_empty_levels'_shifts_from_the_polar_phase_eV": {"HSE06": [-0.14, 0.13]}, "lowest_sites_found": [{"what": "anion vacancy", "bonded_sites": ["Ca", "Hf", "Hf"], "nearest_dopant_A": 2.0}]}, "tetragonal (P4₂/nmc)": {"search": "PET-MAD relaxed 27 starts, of which 15 kept this phase, and r²SCAN+rVV10 refined 3.", "r²SCAN+rVV10": {"a_b_c_A": [5.257, 5.118, 5.127], "angles_deg": [85.4, 86.1, 85.8], "volume_per_cation_site_A3": 34.21, "by_element": {"Ca": {"coordination": 6.4, "bond_A": 2.316, "bader_charge_e": 1.58}, "Hf": {"coordination": 6.4, "bond_A": 2.115, "bader_charge_e": 2.71}, "Zr": {"coordination": 6.3, "bond_A": 2.13, "bader_charge_e": 2.68}, "O": {"coordination": 3.2, "bond_A": 2.128, "bader_charge_e": -1.35}}, "mean_stress_in_the_plane_GPa": -0.4, "rms_shift_from_the_pure_phase_A": 0.33, "share_of_Hf_and_Zr_with_eight_bonds_of_those_that_vacancies_allow": 0.11}, "r²SCAN": {"a_b_c_A": [5.282, 5.133, 5.143], "angles_deg": [85.3, 86.0, 85.7]}, "PBEsol": {"a_b_c_A": [5.253, 5.12, 5.129], "angles_deg": [85.2, 86.0, 85.7]}, "LDA": {"a_b_c_A": [5.192, 5.076, 5.085], "angles_deg": [85.3, 86.2, 85.9]}, "gap_eV": {"r²SCAN+rVV10": 3.98, "r²SCAN": 4.05, "PBEsol": 3.57, "LDA": 3.52, "HSE06": 5.12}, "last_filled_and_first_empty_levels'_shifts_from_the_polar_phase_eV": {"HSE06": [-0.06, -0.15]}, "lowest_sites_found": [{"what": "anion vacancy", "bonded_sites": ["Ca", "Hf", "Hf", "Zr"], "nearest_dopant_A": 2.2}]}, "best-oriented polar": {"search": "PET-MAD relaxed 21 starts, of which 19 kept this phase, and r²SCAN+rVV10 refined 2.", "r²SCAN+rVV10": {"a_b_c_A": [5.185, 5.03, 5.01], "angles_deg": [87.6, 88.1, 87.5], "volume_per_cation_site_A3": 32.59, "by_element": {"Ca": {"coordination": 6.1, "bond_A": 2.279, "bader_charge_e": 1.57}, "Hf": {"coordination": 6.6, "bond_A": 2.107, "bader_charge_e": 2.72}, "Zr": {"coordination": 6.7, "bond_A": 2.122, "bader_charge_e": 2.68}, "O": {"coordination": 3.4, "bond_A": 2.117, "bader_charge_e": -1.35}}, "mean_stress_in_the_plane_GPa": -12.5}, "r²SCAN": {"a_b_c_A": [5.2, 5.047, 5.023], "angles_deg": [87.5, 88.1, 87.4]}, "PBEsol": {"a_b_c_A": [5.177, 5.027, 5.006], "angles_deg": [87.5, 88.1, 87.5]}, "LDA": {"a_b_c_A": [5.132, 4.987, 4.968], "angles_deg": [87.5, 88.0, 87.5]}, "gap_eV": {"r²SCAN+rVV10": 4.04, "r²SCAN": 4.11, "PBEsol": 3.63, "LDA": 3.6, "HSE06": 5.2}, "last_filled_and_first_empty_levels'_shifts_from_the_polar_phase_eV": {"HSE06": [0.0, -0.02]}}, "non-polar orthorhombic (Pbcn)": {"not_found": "It wasn't found without stress, so it wasn't tried as a film."}}, "r²SCAN+rVV10_structure_of_the_polar_phase": {"cell_A": [[10.365, 0.207, 0.213], [0.174, 9.994, 0.213], [0.174, 0.207, 10.075]], "fractional_positions": {"Ca": "0.0108 0.0050 0.0112", "Hf": "0.0173 0.0079 0.4989; 0.9853 0.2402 0.7485; 0.0168 0.5044 0.4978; 0.9861 0.7454 0.2539; 0.2671 0.2397 0.5000; 0.2710 0.7416 0.5005; 0.4833 0.2421 0.2476; 0.4833 0.2405 0.7467; 0.5098 0.5023 0.0021; 0.5148 0.5050 0.5021; 0.4822 0.7414 0.2500; 0.7377 0.0154 0.7473; 0.7688 0.2407 0.9976; 0.7691 0.2396 0.4989; 0.7483 0.7372 0.0105", "Zr": "0.9864 0.2432 0.2469; 0.0103 0.5122 0.0024; 0.9867 0.7355 0.7302; 0.2358 0.0127 0.2536; 0.2325 0.0124 0.7534; 0.2642 0.2392 0.9967; 0.2353 0.5127 0.2492; 0.2352 0.5089 0.7525; 0.2674 0.7444 0.9989; 0.5181 0.0080 0.9988; 0.5174 0.0090 0.4987; 0.4844 0.7427 0.7483; 0.7401 0.0146 0.2446; 0.7361 0.5080 0.2549; 0.7352 0.5071 0.7544; 0.7633 0.7410 0.5026", "O": "0.1346 0.1515 0.1290; 0.1201 0.1519 0.3787; 0.1292 0.1451 0.6224; 0.1263 0.1623 0.8704; 0.0655 0.4206 0.1857; 0.1855 0.4117 0.4312; 0.0668 0.4136 0.6818; 0.1837 0.4199 0.9377; 0.1276 0.6552 0.1245; 0.1203 0.6491 0.3765; 0.1335 0.6435 0.6196; 0.1093 0.6550 0.8739; 0.0707 0.9171 0.2170; 0.1912 0.9173 0.4457; 0.0599 0.9150 0.6922; 0.1851 0.9085 0.9276; 0.3861 0.1064 0.1255; 0.3704 0.1076 0.3756; 0.3832 0.1071 0.6259; 0.3712 0.1029 0.8742; 0.3173 0.3421 0.1797; 0.4366 0.3395 0.4330; 0.3148 0.3399 0.6795; 0.4343 0.3401 0.9273; 0.3828 0.6071 0.1278; 0.3692 0.6053 0.3764; 0.3836 0.6061 0.6269; 0.3650 0.6059 0.8762; 0.3199 0.8425 0.1800; 0.4383 0.8415 0.4291; 0.3153 0.8391 0.6802; 0.4416 0.8398 0.9324; 0.6301 0.1472 0.1214; 0.6219 0.1496 0.3721; 0.6310 0.1479 0.6215; 0.6184 0.1482 0.8729; 0.5669 0.4113 0.1853; 0.6843 0.4114 0.4346; 0.5669 0.4129 0.6865; 0.6828 0.4140 0.9354; 0.6254 0.6408 0.1297; 0.6162 0.6481 0.3792; 0.6319 0.6433 0.6286; 0.6125 0.6448 0.8808; 0.5808 0.9030 0.1760; 0.6882 0.9116 0.4244; 0.5703 0.9133 0.6814; 0.6990 0.9128 0.9266; 0.8767 0.1215 0.1311; 0.8713 0.1040 0.3762; 0.8837 0.1064 0.6238; 0.8646 0.1112 0.8699; 0.8197 0.3499 0.1715; 0.9335 0.3428 0.4291; 0.8142 0.3390 0.6771; 0.9300 0.3533 0.9206; 0.8771 0.6136 0.1284; 0.8678 0.6090 0.3761; 0.8822 0.6003 0.6258; 0.8654 0.6361 0.8784; 0.8380 0.8557 0.1485; 0.9379 0.8356 0.4420; 0.8160 0.8406 0.6826"}}, "notes_on_the_results": {"doubts": ["The cell that is listed as tetragonal is so only on average. It has distorted with the cell's own period, and only 11% of the Hf and Zr that could have eight bonds keep them. An undistorted tetragonal phase would lie higher."]}, "run_times": ["one phase's search with PET-MAD, and its r²SCAN+rVV10 relaxations in our DFT code, 5 runs (95 atoms): 426 to 1,090 s each on 4 vCPUs (AMD EPYC).", "one phase's search with PET-MAD, and its r²SCAN+rVV10 relaxations in our DFT code, 5 runs (95 atoms): 590 to 1,316 s each on 8 vCPUs (AMD EPYC).", "tighter r²SCAN+rVV10 relaxations of the phases in our DFT code, 5 runs (95 atoms): 61 to 121 s each on 8 vCPUs (AMD EPYC, Intel Xeon).", "one phase's r²SCAN+rVV10 relaxations in our DFT code as a clamped film, with starts and steps from PET-MAD, 5 runs (95 atoms): 191 to 845 s each on 8 vCPUs (AMD EPYC).", "r²SCAN+rVV10 single points in our DFT code, with a search for lower electronic states and Bader charges (95 atoms): 3,158 s on 8 vCPUs (Intel Xeon).", "the phases, bands and saddle relaxed again in r²SCAN, in our DFT code, with steps from PET-MAD (95 atoms): 1,630 s on 8 vCPUs (AMD EPYC).", "tighter r²SCAN relaxations of the phases in our DFT code (95 atoms): 325 s on 8 vCPUs (Intel Xeon).", "r²SCAN single points in our DFT code, with a search for lower electronic states (95 atoms): 2,011 s on 8 vCPUs (Intel Xeon).", "the phases, bands and saddle relaxed again in PBEsol, in our DFT code, with steps from PET-MAD (95 atoms): 1,500 s on 8 vCPUs (Intel Xeon).", "tighter PBEsol relaxations of the phases in our DFT code (95 atoms): 169 s on 8 vCPUs (AMD EPYC).", "PBEsol single points in our DFT code, with a search for lower electronic states (95 atoms): 124 s on 8 vCPUs (AMD EPYC).", "the phases, bands and saddle relaxed again in LDA, in our DFT code, with steps from PET-MAD (95 atoms): 1,451 s on 8 vCPUs (AMD EPYC).", "tighter LDA relaxations of the phases in our DFT code (95 atoms): 164 s on 8 vCPUs (Intel Xeon).", "LDA single points in our DFT code, with a search for lower electronic states (95 atoms): 198 s on 8 vCPUs (Intel Xeon).", "HSE06 single points in our DFT code, with a search for lower electronic states (95 atoms): 4,765 s on 16 vCPUs (Intel Xeon).", "HSE06 single points in our DFT code, with a search for lower electronic states, 2 runs (95 atoms): 14 s each on one H100."]}